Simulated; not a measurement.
{"formula": "Cs2C2O4", "space_group": "P2_1/c", "property": "dielectric response", "method": {"name": "r²SCAN perturbation theory, at 0 K", "program": "dft", "known_error": "In our tests against measurements, in r²SCAN, electronic permittivities of main-group and closed-shell compounds were typically 4% too high (65 crystals), and static ones under 20 were 4% off (85, mostly measured at room temperature)."}, "notes": ["The indices and the reflectance, at normal incidence, hold well below the gap and above the vibrations, and the polarisability is by Clausius and Mossotti's relation. A single permittivity is a mean over directions, and the single index and the reflectance follow from the mean electronic permittivity. The principal indices are listed lowest first, and the birefringence is their spread.", "Tensors have x along a and y in the plane of a and b, and a Born tensor is that of the atom at its site's listed position, with a row for each direction of the field. An element's sites are numbered in the structure's order.", "The listed frequencies are harmonic, at Γ and transverse, with each degenerate set given once. Stability away from Γ wasn't calculated.", "The remaining notes are on the crystal's structure and ground state.", "The gap in r²SCAN is typically 20 to 30% too narrow, by our tests."], "caution": "The crystal's structure or ground state is in some doubt; see the notes after the results.", "structure": {"cell": {"a": 6.587, "b": 10.968, "c": 8.641, "beta": 97.28}, "sites": [["Cs", "4e", 0.2144, 0.2018, 0.0177], ["Cs", "4e", 0.2693, 0.5894, 0.1663], ["C", "4e", 0.1894, 0.5563, 0.7754], ["C", "4e", 0.3343, 0.6085, 0.6671], ["O", "4e", 0.046, 0.625, 0.8052], ["O", "4e", 0.2262, 0.0494, 0.3297], ["O", "4e", 0.2768, 0.6072, 0.5227], ["O", "4e", 0.5002, 0.152, 0.7657]], "relaxed_in": "r²SCAN", "starting_structure": "a measured one from the Crystallography Open Database"}, "values": {"static_permittivity": 6.44, "electronic_permittivity": 2.45, "ionic_permittivity": 3.99, "refractive_index": 1.57, "principal_refractive_indices": [1.552, 1.563, 1.584], "birefringence": 0.031, "reflectance_below_the_gap": 0.049, "electronic_polarisability_Å3_per_formula_unit": 12.1, "static_permittivity_tensor": [[6.99, 0, 0.21], [0, 6.44, 0], [0.21, 0, 5.9]], "electronic_permittivity_tensor": [[2.5, 0, -0.02], [0, 2.41, 0], [-0.02, 0, 2.45]], "born_charges_e": [{"site": "Cs1", "mean": 1.38, "tensor": [[1.37, -0.02, -0.01], [-0.01, 1.4, 0.05], [-0.01, 0.03, 1.36]]}, {"site": "Cs2", "mean": 1.34, "tensor": [[1.29, 0.03, 0.06], [0.05, 1.32, 0.03], [0.04, 0.04, 1.41]]}, {"site": "C1", "mean": 1.41, "tensor": [[1.46, -0.87, -0.45], [-0.85, 2.23, -0.51], [-0.47, -0.41, 0.54]]}, {"site": "C2", "mean": 1.42, "tensor": [[1.59, 0.72, 0.69], [0.7, 0.39, 0.18], [0.68, 0.21, 2.27]]}, {"site": "O1", "mean": -1.4, "tensor": [[-1.76, 0.54, 0.37], [0.66, -1.44, -0.07], [0.26, -0.03, -0.99]]}, {"site": "O2", "mean": -1.39, "tensor": [[-1.06, -0.31, 0.04], [-0.13, -2.06, -0.5], [0.13, -0.35, -1.06]]}, {"site": "O3", "mean": -1.34, "tensor": [[-1.02, -0.13, -0.34], [-0.14, -0.79, -0.07], [-0.09, 0, -2.23]]}, {"site": "O4", "mean": -1.41, "tensor": [[-1.86, 0.49, -0.35], [0.43, -1.06, 0.1], [-0.54, 0.25, -1.3]]}], "infrared_active_frequencies_cm-1": [31, 45, 49, 52, 57, 63, 65, 69, 74, 77, 79, 82, 84, 98, 99, 107, 109, 117, 120, 126, 137, 145, 148, 275, 277, 282, 292, 425, 427, 743, 743, 827, 828, 856, 856, 895, 896, 1315, 1318, 1486, 1487, 1560, 1570, 1581, 1594], "permittivity_that_each_adds": [0.0, 0.03, 0.0, 0.02, 0.04, 0.0, 0.01, 0.0, 0.21, 0.14, 0.18, 0.26, 0.67, 0.26, 0.18, 0.03, 0.82, 0.45, 0.05, 0.36, 0.01, 0.02, 0.04, 0.01, 0.02, 0.0, 0.01, 0.0, 0.0, 0.0, 0.02, 0.0, 0.0, 0.0, 0.0, 0.0, 0.0, 0.01, 0.03, 0.0, 0.0, 0.03, 0.05, 0.0, 0.01], "other_optical_frequencies_cm-1": [40, 41, 44, 45, 49, 51, 52, 54, 60, 63, 64, 74, 83, 85, 86, 91, 95, 95, 107, 107, 118, 123, 126, 129, 134, 145, 275, 279, 286, 288, 427, 428, 745, 748, 828, 828, 856, 857, 896, 896, 1316, 1319, 1487, 1487, 1555, 1563, 1573, 1586], "highest_polar_longitudinal_frequency_cm-1": 1623}, "ground_state": {"method": "r²SCAN", "program": "dft", "energy_above_hull_meV_per_atom": 19, "magnetic_order": "none"}, "notes_on_the_results": {"notes": ["Of the 3.99 that the ions add to the mean permittivity, 0.82 comes from the vibration at 109 cm⁻¹ (kinetic energy 59% O, 24% Cs and 17% C), 0.67 from that at 84 cm⁻¹ (74% O, 13% Cs and 13% C) and 0.45 from that at 117 cm⁻¹ (78% O and 12% Cs). The lowest vibration that adds 0.1 or more is at 74 cm⁻¹ (70% O and 25% Cs), and adds 0.21. The polar vibrations' mean frequency, weighted by what each adds and taken over inverse squares, is 98 cm⁻¹. That leaves out those under 63 cm⁻¹, which together add only 0.10.", "The lowest optical vibration's kinetic energy is 77% Cs and 18% O, and the highest one's 69% C and 31% O.", "The structure's symmetry forbids piezoelectricity.", "The remaining notes are on the crystal's structure and ground state.", "Only estimates put some other structures of this formula higher, so one may still be lower. They rest partly on a stored DFT result in the DFT code's r²SCAN+rVV10, shifted by a fit to the scale of the DFT code's r²SCAN, and partly on a structure that a learned potential relaxed, and DFT didn't."]}, "run_times": {"this_property": ["r²SCAN DFPT Γ-point phonons, permittivity and Born charges with their ground state (32 atoms, 20 k-points, further k-points of its own for the field's response): 81 s on 16 vCPUs (AMD EPYC)."]}}